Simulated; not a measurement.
{"formula": "Co3Se4", "space_group": "Fd-3m", "property": "infrared spectrum", "method": {"name": "r²SCAN, from the harmonic vibrations at Γ and the Born charges, with those charges from Berry phases, and with the electronic permittivity in HSE06", "program": "dft", "known_error": "In our tests of r²SCAN on 200 measured infrared and Raman lines of 41 crystals, half of the frequencies were within 1.6% and nine in ten within 7%, soft ones worst, but no intensity was compared with a measurement; none of those tests was on a magnet."}, "notes": ["In our tests HSE06's electronic permittivity was 5% below the measured one in MnO, and 7 to 25% below PBEsol+U's in four oxides.", "By symmetry, the optical modes are A1g + Eg + 3T2g, seen in Raman spectra alone; 4T1u, seen in infrared spectra alone; and 2A2u + 2Eu + T1g + 2T2u, seen in neither.", "The lines are at their harmonic, transverse frequencies. Stability away from Γ wasn't calculated. Intensities are areas, averaged over directions and for a mole of the formula as it's written. A relative one has the largest as 100, and is null where symmetry forbids the line. Only the main shares of the kinetic energy are given. A line with no motion named may still stretch bonds.", "The remaining notes are on the crystal's structure and ground state.", "r²SCAN's large moments can open a gap in a chalcogenide or pnictide of Fe, Co or Ni that is really a metal, as FeSe is, though a real gap may also be over twice as wide.", "r²SCAN can choose the wrong magnetic order, or give one to a crystal that really has none."], "caution": "Some of these results are doubtful; see the notes after them.", "structure": {"origin_choice": 2, "cell": {"a": 9.983}, "sites": [["Co", "8a", 0.125, 0.125, 0.125], ["Co", "16d", 0.5, 0.5, 0.5], ["Se", "32e", 0.2618, 0.2618, 0.2618]], "relaxed_in": "r²SCAN", "starting_structure": "a calculated one from the Materials Project"}, "values": {"infrared_active_lines": 4, "strongest_line_cm-1": 293, "its_intensity_km_per_mol": 92.5, "total_intensity_km_per_mol": 291, "highest_polar_longitudinal_frequency_cm-1": 294, "lines": [{"frequency_cm-1": 117, "symmetry": "T2u", "relative_intensity": null, "raman_active": false, "kinetic_energy": "Se 71%, Co 29%"}, {"frequency_cm-1": 122, "symmetry": "T2g", "relative_intensity": null, "raman_active": true, "kinetic_energy": "Se 53%, Co 47%"}, {"frequency_cm-1": 123, "symmetry": "T1u", "relative_intensity": 85, "raman_active": false, "kinetic_energy": "Se 57%, Co 43%"}, {"frequency_cm-1": 157, "symmetry": "T1g", "relative_intensity": null, "raman_active": false, "kinetic_energy": "Se 100%"}, {"frequency_cm-1": 167, "symmetry": "Eg", "relative_intensity": null, "raman_active": true, "kinetic_energy": "Se 100%"}, {"frequency_cm-1": 189, "symmetry": "Eu", "relative_intensity": null, "raman_active": false, "kinetic_energy": "Se 83%, Co 17%"}, {"frequency_cm-1": 208, "symmetry": "T2g", "relative_intensity": null, "raman_active": true, "kinetic_energy": "Se 96%"}, {"frequency_cm-1": 225, "symmetry": "A2u", "relative_intensity": null, "raman_active": false, "kinetic_energy": "Se 100%"}, {"frequency_cm-1": 236, "symmetry": "T1u", "relative_intensity": 59, "raman_active": false, "kinetic_energy": "Co 79%, Se 21%", "motion": "stretches Co–Se"}, {"frequency_cm-1": 238, "symmetry": "A1g", "relative_intensity": null, "raman_active": true, "kinetic_energy": "Se 100%"}, {"frequency_cm-1": 256, "symmetry": "T2g", "relative_intensity": null, "raman_active": true, "kinetic_energy": "Se 51%, Co 49%", "motion": "stretches Co–Se"}, {"frequency_cm-1": 258, "symmetry": "Eu", "relative_intensity": null, "raman_active": false, "kinetic_energy": "Co 83%, Se 17%", "motion": "stretches Co–Se"}, {"frequency_cm-1": 262, "symmetry": "T2u", "relative_intensity": null, "raman_active": false, "kinetic_energy": "Co 71%, Se 29%", "motion": "stretches Co–Se"}, {"frequency_cm-1": 277, "symmetry": "T1u", "relative_intensity": 71, "raman_active": false, "kinetic_energy": "Co 65%, Se 35%", "motion": "stretches Co–Se"}, {"frequency_cm-1": 291, "symmetry": "A2u", "relative_intensity": null, "raman_active": false, "kinetic_energy": "Co 100%", "motion": "stretches Co–Se"}, {"frequency_cm-1": 293, "symmetry": "T1u", "relative_intensity": 100, "raman_active": false, "kinetic_energy": "Co 77%, Se 23%", "motion": "stretches Co–Se"}]}, "ground_state": {"method": "r²SCAN", "program": "dft", "energy_above_hull_meV_per_atom": 0, "magnetic_order": "antiferromagnetic", "kind_of_order_is_decided_in_this_method": false}, "notes_on_the_results": {"notes": ["The second strongest line, at 123 cm⁻¹, is 85% as strong as the strongest, so a small error could make them change places.", "The Born charges, as means over directions and each element's atoms, are 1.00 for Co and −0.75 for Se. A flat surface's strongest phonon polariton, at which the permittivity is −1, lies at 294 cm⁻¹.", "The remaining notes are on the crystal's structure and ground state.", "The magnetic order is undecided, since the states that were compared may fill their orbitals differently."]}, "run_times": {"this_property": ["r²SCAN finite-difference Γ-point phonons with their ground state (14 atoms, 6×6×6 k-mesh, spin-polarised): 7.8 min on 16 vCPUs (AMD EPYC).", "r²SCAN single point with Berry-phase polarisation, 5 runs (14 atoms, 6×6×6 k-mesh, spin-polarised): 67 s to 3.4 min each on 16 vCPUs (AMD EPYC), summing to 13 min.", "HSE06 single point (14 atoms, 3×3×3 k-mesh, spin-polarised): 37 s on 16 vCPUs (AMD EPYC).", "HSE06 DFPT permittivity and Born charges with their ground state (14 atoms, 3×3×3 k-mesh, 6×6×6 k-mesh for the field's response in a reduced basis, 2×2×2 k-mesh for the exact exchange in that response, spin-polarised): 18 min on 32 vCPUs (AMD EPYC).", "Together these used 16 vCPU-hours."]}}